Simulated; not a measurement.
{"formula": "FeNi2Cu", "space_group": "I4/mmm", "property": "electric field gradients and quadrupole couplings", "method": {"name": "r²SCAN", "program": "our DFT code", "known_error": "In our tests on 74 crystals, none a known magnet or with a U, 83 quadrupole couplings lay typically 10% from the measured ones, but small ones can be far off, and in four salts with nearly degenerate d orbitals Fe's Mössbauer splittings were mostly 1.6 to 3 times too large."}, "notes": ["The gradients are for atoms at rest. Vzz is the tensor's principal value of largest size. A coupling is the size of eQVzz/h, for the isotope's tabulated quadrupole moment Q (Stone, IAEA, INDC(NDS)-0833, 2021).", "The gradient at Ni is less sure than the known error says. In our repeats of gradients over 0.3 × 10²¹ V/m² that passed our other checks, our DFT code's and VASP's sizes differed by over a quarter at 17 of 48 sites of Ni and 12 of 44 of Ir, against 4% of all others.", "The gradients are those of the magnetic state, whose order, uneven filling of the orbitals or slight distortion can give a site a gradient or an asymmetry that the structure's symmetry forbids. Where it makes a site's atoms differ, the largest is given. An NQR line leaves out the hyperfine field of that order, which would split it.", "The remaining notes are on the crystal's structure and ground state.", "r²SCAN puts the magnetic metals Cr, Fe and Co too low in energy beside many of their compounds, so one that has been made can seem unstable, most of all where that element is among its competing phases.", "r²SCAN can give a metal moments that are too large, or that the real one lacks, and can choose the wrong order."], "caution": "Some of these results are doubtful; see the notes after them.", "structure": {"cell": {"a": 3.621, "c": 6.747}, "sites": [["Fe", "2a", 0, 0, 0], ["Ni", "4d", 0, 0.5, 0.25], ["Cu", "2b", 0, 0, 0.5]], "relaxed_in": "r²SCAN", "starting_structure": "a calculated one from the Alexandria database"}, "values": {"sites": {"Fe": {"Vzz_1e21_V_per_m2": -0.68, "asymmetry": 0.0}, "Ni": {"Vzz_1e21_V_per_m2": -0.67, "asymmetry": 0.0, "isotope": "61Ni", "quadrupole_coupling_size_MHz": 2.61, "highest_NQR_line_MHz": 1.31}, "Cu": {"Vzz_1e21_V_per_m2": -0.88, "asymmetry": 0.0, "Vzz_axis": "along c", "isotope": "63Cu", "quadrupole_coupling_size_MHz": 4.7, "highest_NQR_line_MHz": 2.35}}}, "ground_state": {"method": "r²SCAN", "program": "our DFT code", "energy_above_hull_meV_per_atom": 39, "magnetic_order": "ferromagnetic"}, "notes_on_the_results": {"notes": ["By Löwdin's projections, Cu's d orbitals hold 9.73 electrons, and dxy + dx²−y² − (dxz + dyz)/2 − dz² is −0.01, with z along the axis of Vzz. These counts move charge from anions to cations, so they compare only between sites with like neighbours, and to about 0.03 electron. A positive imbalance makes Vzz more positive, but uneven p orbitals, which aren't counted, often outweigh it.", "At Fe and Ni, a coarser mesh of k-points may change the gradient by up to a quarter, or by 0.04 × 10²¹ V/m² where it is small."]}, "run_times": {"this_property": ["Our DFT code, r²SCAN single point with electric field gradients, 2 runs (4 atoms, spin-polarised): 38 s (9,216 k-points) and 94 s (23,328 k-points) on 16 vCPUs (AMD EPYC).", "Our DFT code, r²SCAN single point (4 atoms, 4,800 k-points, spin-polarised): 79 s on 4 vCPUs (AMD EPYC).", "Together these used 40 vCPU-minutes."]}}